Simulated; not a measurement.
{"formula": "Mn4Pd5Pt", "space_group": "C2/m", "property": "plasma frequency and Fermi velocity", "method": {"name": "r²SCAN", "program": "The DFT code and BoltzTraP2 26.3.1", "known_error": "In our tests on 28 metals, its plasma frequencies missed the measured ones by 13% in the median and were mostly too high, most of all in the magnets Fe and FeSn, at 1.7 and 2.6 times the measured."}, "notes": ["BoltzTraP2 interpolated the bands from 1458 irreducible k-points. The sums over the Fermi surface are at 300 K, without spin–orbit coupling. The plasma frequency is Drude's, unscreened. All electrons are taken to have one mean free path λ, which isn't calculated. Correlations that make electrons heavier are left out.", "These are the figures of the magnetic order that is given, and can change much with that order.", "The remaining notes are on the crystal's structure and ground state.", "r²SCAN can give a metal moments that are too large, or that the real one lacks, and can choose the wrong order.", "r²SCAN's large moments on Mn made several metals' volumes over 5% too large in our tests."], "values": {"plasma_frequency_eV": 3.25, "rms_fermi_velocity_1e5_m_per_s": 4.2, "resistivity_times_mean_free_path_1e-16_ohm_m2": 22.8, "lowest_plasma_frequency_eV": 2.7, "highest_plasma_frequency_eV": 3.69, "resistivity_times_mean_free_path_along_best_axis_1e-16_ohm_m2": 19.3, "resistivity_times_mean_free_path_along_worst_axis_1e-16_ohm_m2": 32.0}, "structure": {"cell": {"a": 14.083, "b": 4.007, "c": 5.456, "beta": 105.62}, "sites": [["Mn", "4i", 0.1983, 0, 0.6071], ["Mn", "4i", 0.4056, 0, 0.186], ["Pd", "2a", 0, 0, 0], ["Pd", "4i", 0.2045, 0, 0.1103], ["Pd", "4i", 0.3937, 0, 0.6795], ["Pt", "2c", 0, 0, 0.5]], "relaxed_in": "r²SCAN", "starting_structure": "a calculated one from the Alexandria database"}, "ground_state": {"method": "r²SCAN", "program": "dft", "energy_above_hull_meV_per_atom": 13, "magnetic_order": "antiferromagnetic"}, "notes_on_the_results": {"notes": ["The plasma frequency is 3.69 eV at 3° from c, 3.29 along b and 2.70 at 3° from the normal to the bc plane, with a root mean square of 3.25. On their own k-mesh, these sums have 0.34 states per eV and atom at the Fermi level.", "The resistivity times λ is 19.3 × 10⁻¹⁶ Ω m² along b, 20.6 along c and 32.0 normal to the bc plane, with a harmonic mean of 22.8."]}, "run_times": {"this_property": ["r²SCAN single point with band energies, 17 runs (20 atoms, 288 k-points, spin-polarised): from 50 s (bands at 77 k-points) to 99 s (bands at 243 k-points) on 16 vCPUs, summing to 23 min.", "BoltzTraP2, band interpolation and Boltzmann transport, 4 runs (20 atoms): from 6 s (16 bands, 77 irreducible k-points) to 19 s (20 bands, 1,458 irreducible k-points) on 4 vCPUs (AMD EPYC), summing to 41 s.", "Together these used 6.1 vCPU-hours."]}}